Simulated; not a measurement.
{"formula": "Sn2SeS3", "space_group": "Pm", "property": "refractive index and optical absorption", "method": {"name": "r²SCAN+rVV10 by independent particles, moved to HSE06's gap, without excitons, local fields, phonons or spin–orbit coupling", "program": "dft", "known_error": "In our tests on 54 crystals with direct gaps over 1.2 eV, it missed the refractive index measured below the gap by 3% on average, while Abbe numbers were about a quarter too high, and absorption near the edge was often only half the measured."}, "notes": ["Local fields would lower the index and the absorption most for light polarised perpendicular to its layers. In our tests on four layered semiconductors, that index less the one within the layers was 0.2 to 0.6 too high, so a large birefringence may be half the real one, and a small one many times too small or of the wrong sign.", "The onsets share the error of HSE06's gap. In our tests on 150 semiconductors to which it gave 1 to 4 eV, HSE06 missed the measured gap by 0.3 eV on average, and was up to about 1 eV too narrow in ionic ones.", "Coordinates of k are in the reciprocal axes of the conventional cell.", "The remaining notes are on the crystal's structure and ground state.", "The gap in r²SCAN+rVV10 is typically 20 to 30% too narrow, by our tests."], "caution": "Some of these results are doubtful; see the notes after them.", "structure": {"cell": {"a": 6.049, "b": 3.703, "c": 6.408, "beta": 89.96}, "sites": [["Sn", "1a", 0, 0, 0], ["Sn", "1b", 0.003, 0.5, 0.4965], ["Se", "1a", 0.7362, 0, 0.664], ["S", "1a", 0.2435, 0, 0.3305], ["S", "1b", 0.2413, 0.5, 0.8322], ["S", "1b", 0.7616, 0.5, 0.1664]], "relaxed_in": "r²SCAN+rVV10", "starting_structure": "a calculated one from the Open Quantum Materials Database"}, "values": {"refractive_index_at_long_wavelengths": 2.75, "electronic_permittivity": 7.57, "refractive_index_at_589_nm": 3.05, "refractive_index_at_589_nm_by_polarisation": {"nearly perpendicular to the bc plane": 2.99, "at 6° from c": 3.06, "along b": 3.08}, "birefringence_at_long_wavelengths": 0.12, "birefringence_at_589_nm": 0.088, "abbe_number": null, "onset_of_direct_absorption_at_1_per_μm_eV": 2.32, "onset_above_band_gap_eV": 0.55, "onset_of_direct_absorption_at_10_per_μm_eV": 2.72, "direct_absorption_at_589_nm_per_μm": 0.5, "efficiency_of_an_ideal_solar_cell_0.5_μm_thick_by_direct_absorption_percent": 14.7}, "ground_state": {"method": "r²SCAN+rVV10", "program": "dft", "energy_above_hull_meV_per_atom": 6, "magnetic_order": "none"}, "notes_on_the_results": {"notes": ["Every transition is moved up by 0.46 eV, which makes the least direct gap 1.92 eV, as in HSE06. The band gap in HSE06 is 1.77 eV, and without phonons nothing is absorbed between the two.", "The transition across r²SCAN+rVV10's least direct gap, at a point near k = (0.29, 0, −0.11), is weak: its Kane energy 2|p|²/m is 0.10 eV, as a mean over polarisations. The first transition at that point whose mean Kane energy is 1 eV or more lies 2.47 eV higher.", "Direct absorption that is under 1 per μm, but can still matter in a thick piece, begins at the least direct gap of 1.92 eV.", "Some polarisation reaches 1 per μm at 2.02 eV, and at 2.42 eV all of them do, a spread of 0.40 eV. The first polarisation lies along b and the last at 25° from c, 90° apart.", "Up to 9 eV, the mean ε₂, smoothed, has peaks of 4.7 at 3.6 eV, 11 at 4.9 eV and 14 at 6.2 eV.", "Light of 589 nm lies above the direct gap, so the index there is the real part of a complex one, which we haven't tested and which can change fast with the wavelength. The mean index rises by 0.3507 from 656 to 486 nm, for an Abbe number of 5.8, which doesn't count, since the crystal absorbs at or near those wavelengths.", "Sunlight (AM1.5G) offers 20.4 mA/cm² above the band gap of 1.77 eV, of which a film 500 nm thick on a mirror, with no reflection at its front, absorbs 10.9 by direct transitions. With only the radiative loss of a perfect absorber with that gap, a film's efficiency would be 14.7%."]}, "run_times": {"this_property": ["HSE06 single point with band energies (6 atoms, 108 k-points, bands at 11 k-points): 28 s on 16 vCPUs (AMD EPYC).", "r²SCAN+rVV10 single point with independent-particle optics, 2 runs (6 atoms, 120 k-points): 19 s (1 k-point for the optics, 10 empty bands) and 5.1 min (28 empty bands) on 4 vCPUs (AMD EPYC).", "Together these used 29 vCPU-minutes."]}}